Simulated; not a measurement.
{"material": "amorphous Mg₀.₇La₀.₃O₁.₁₅ on GaN", "family": "amorphous insulators on GaN and silicon carbide", "design": {"channel": "GaN", "host": "Mg", "guest": "La", "share": 0.3, "nitrogen": 0}, "what": "one periodic stack of amorphous Mg₀.₇La₀.₃O₁.₁₅ and GaN(0001), with two interfaces", "formula": "Ga120La16Mg38H18N120O71", "method": "Quenched from the melt with the learned potential PET-MAD, and partly relaxed in r²SCAN with the channel's inner planes held. The barriers use this stack's line-up, HSE06 edges for the channel, and dielectric-dependent PBE0 edges for the vibrating glass. The channel is two mirrored halves, whose backs are capped with hydrogen and face each other across a gap.", "check_against_measurements": {"summary": "Barriers for holes were compared with 18 photoemission values from three groups, mostly of simple oxides on GaN. A change of insulator within one group's values was 0.63 eV off, against 1.03 eV for predicting no change, but among the metal oxides alone it was hardly better than predicting no change. Barriers for electrons failed the same check (1.6 eV off, no better than no change), and oxynitrides, the interface's own dipole and the other properties are unchecked.", "properties": {"barrier for holes": {"bar": "missed, with an error in a change of 0.63 eV, where 0.5 was allowed and predicting no change gives 1.03", "least_change_taken_as_resolved": "0.65 eV"}}, "failed": {"barrier for electrons": "an error in a change of 1.63 eV, against a bar of 0.50 and 1.60 for predicting no change"}}, "known_limit": "Against 12 measured cases on GaN and SiC, ten of this method's conduction edges were within about 0.8 eV, as often high as low. MgO's was about 3 eV too low, and that of an oxide of Al and Ti 1.5 eV too high. So a change in the barrier for electrons between insulators was no better than predicting none.", "caveats": ["By our own rule, a cell is partly crystallised if its cations' strongest Bragg peak is over half a perfect crystal's. Glassy ones have 0.15 to 0.4 of it, and some lie between.", "The hybrid's gaps of these glasses can miss those of real films by about 2 eV either way. Silica's is 9.9 eV against a measured 8.9 (Afanas'ev and Stesmans, 2000), and MgO's barriers on GaN are 2.3 eV for holes and 0.1 for electrons, against a measured 1.2 and 2.8 (Supardan and colleagues, 2019)."], "why_null": "On GaN, this method put the conduction edge about 3 eV too low for MgO, and 1.5 eV too high for an oxide of Al and Ti, so it gives no barrier for electrons for insulators like those.", "against_photoemission": "This very pair wasn't compared. In the check's MgO on GaN, the insulator's conduction edge over the channel's valence edge is 2.91 eV below one group's measured value, and the barrier for holes is 1.12 eV above one group's measured value. This design may miss by another amount.", "quench_ps": 13.8, "partly_crystallised": false, "strongest_bragg_peak_of_the_cations": 0.38, "barriers_ev": {"electrons": null, "holes": 1.522}, "r2scan_gap_at_one_k_point_ev": 2.344, "largest_force_left_ev_angstrom": 0.077, "structure_from_learned_potential": {"lattice_angstrom": [[9.567, 5.524, 0.0], [-9.567, 5.524, 0.0], [0.0, 0.0, 46.964]], "sites_fractional": [["Ga", 0.9981, 0.4962, 0.5969], ["Ga", 0.1651, 0.8324, 0.5977], ["Ga", 0.0016, 0.9994, 0.5966], ["Ga", 0.1703, 0.3323, 0.5986], ["Ga", 0.3335, 0.6696, 0.5982], ["Ga", 0.3399, 0.1698, 0.5979], ["Ga", 0.5003, 0.5055, 0.5967], ["Ga", 0.6693, 0.8365, 0.5979], ["Ga", 0.4989, 0.0005, 0.5981], ["Ga", 0.6714, 0.336, 0.5953], ["Ga", 0.8349, 0.6695, 0.5963], ["Ga", 0.8339, 0.1644, 0.5978], ["N", 0.1656, 0.6655, 0.5841], ["N", 0.3332, 0.0003, 0.5842], ["N", 0.1716, 0.1679, 0.5842], ["N", 0.3316, 0.5017, 0.5841], ["N", 0.5006, 0.835, 0.5844], ["N", 0.503, 0.3375, 0.5838], ["N", 0.6671, 0.6697, 0.5833], ["N", 0.8353, 0.0006, 0.5834], ["N", 0.6671, 0.1654, 0.5838], ["N", 0.8362, 0.5023, 0.5827], ["N", 0.0022, 0.8345, 0.5829], ["N", 0.0023, 0.3307, 0.5844], ["Ga", 0.1667, 0.6666, 0.5424], ["Ga", 0.3333, 1.0, 0.5424], ["Ga", 0.1675, 0.1671, 0.5425], ["Ga", 0.3326, 0.5002, 0.5424], ["Ga", 0.5001, 0.8335, 0.5426], ["Ga", 0.5, 0.3338, 0.5421], ["Ga", 0.6668, 0.6673, 0.542], ["Ga", 0.8334, 0.9999, 0.5421], ["Ga", 0.6667, 0.1659, 0.5422], ["Ga", 0.8341, 0.5006, 0.5416], ["Ga", 0.0006, 0.8335, 0.5418], ["Ga", 0.0005, 0.3327, 0.5425], ["N", 0.0, 0.5, 0.5285], ["N", 0.1667, 0.8333, 0.5285], ["N", 0.0, 0.0, 0.5285], ["N", 0.1667, 0.3333, 0.5285], ["N", 0.3333, 0.6667, 0.5285], ["N", 0.3333, 0.1667, 0.5285], ["N", 0.5, 0.5, 0.5285], ["N", 0.6667, 0.8333, 0.5285], ["N", 0.5, 0.0, 0.5285], ["N", 0.6667, 0.3333, 0.5285], ["N", 0.8333, 0.6667, 0.5285], ["N", 0.8333, 0.1667, 0.5285], ["Ga", 0.0, 0.5, 0.4868], ["Ga", 0.1667, 0.8333, 0.4868], ["Ga", 0.0, 0.0, 0.4868], ["Ga", 0.1667, 0.3333, 0.4868], ["Ga", 0.3333, 0.6667, 0.4868], ["Ga", 0.3333, 0.1667, 0.4868], ["Ga", 0.5, 0.5, 0.4868], ["Ga", 0.6667, 0.8333, 0.4868], ["Ga", 0.5, 0.0, 0.4868], ["Ga", 0.6667, 0.3333, 0.4868], ["Ga", 0.8333, 0.6667, 0.4868], ["Ga", 0.8333, 0.1667, 0.4868], ["N", 0.1667, 0.6667, 0.4732], ["N", 0.3333, 1.0, 0.4732], ["N", 0.1667, 0.1667, 0.4732], ["N", 0.3333, 0.5, 0.4732], ["N", 0.5, 0.8333, 0.4732], ["N", 0.5, 0.3333, 0.4732], ["N", 0.6667, 0.6667, 0.4732], ["N", 0.8333, 1.0, 0.4732], ["N", 0.6667, 0.1667, 0.4732], ["N", 0.8333, 0.5, 0.4732], ["N", 0.0, 0.8333, 0.4732], ["N", 1.0, 0.3333, 0.4732], ["Ga", 0.1667, 0.6667, 0.4315], ["Ga", 0.3333, 1.0, 0.4315], ["Ga", 0.1667, 0.1667, 0.4315], ["Ga", 0.3333, 0.5, 0.4315], ["Ga", 0.5, 0.8333, 0.4315], ["Ga", 0.5, 0.3333, 0.4315], ["Ga", 0.6667, 0.6667, 0.4315], ["Ga", 0.8333, 1.0, 0.4315], ["Ga", 0.6667, 0.1667, 0.4315], ["Ga", 0.8333, 0.5, 0.4315], ["Ga", 0.0, 0.8333, 0.4315], ["Ga", 1.0, 0.3333, 0.4315], ["N", 0.0, 0.5, 0.4179], ["N", 0.1667, 0.8333, 0.4179], ["N", 0.0, 0.0, 0.4179], ["N", 0.1667, 0.3333, 0.4179], ["N", 0.3333, 0.6667, 0.4179], ["N", 0.3333, 0.1667, 0.4179], ["N", 0.5, 0.5, 0.4179], ["N", 0.6667, 0.8333, 0.4179], ["N", 0.5, 0.0, 0.4179], ["N", 0.6667, 0.3333, 0.4179], ["N", 0.8333, 0.6667, 0.4179], ["N", 0.8333, 0.1667, 0.4179], ["Ga", 0.0, 0.5, 0.3762], ["Ga", 0.1667, 0.8333, 0.3762], ["Ga", 0.0, 0.0, 0.3762], ["Ga", 0.1667, 0.3333, 0.3762], ["Ga", 0.3333, 0.6667, 0.3762], ["Ga", 0.3333, 0.1667, 0.3762], ["Ga", 0.5, 0.5, 0.3762], ["Ga", 0.6667, 0.8333, 0.3762], ["Ga", 0.5, 0.0, 0.3762], ["Ga", 0.6667, 0.3333, 0.3762], ["Ga", 0.8333, 0.6667, 0.3762], ["Ga", 0.8333, 0.1667, 0.3762], ["N", 0.1667, 0.6667, 0.3626], ["N", 0.3333, 1.0, 0.3626], ["N", 0.1667, 0.1667, 0.3626], ["N", 0.3333, 0.5, 0.3626], ["N", 0.5, 0.8333, 0.3626], ["N", 0.5, 0.3333, 0.3626], ["N", 0.6667, 0.6667, 0.3626], ["N", 0.8333, 1.0, 0.3626], ["N", 0.6667, 0.1667, 0.3626], ["N", 0.8333, 0.5, 0.3626], ["N", 0.0, 0.8333, 0.3626], ["N", 1.0, 0.3333, 0.3626], ["H", 0.3333, 1.0, 0.3409], ["H", 0.1667, 0.1667, 0.3409], ["H", 0.3333, 0.5, 0.3409], ["H", 0.5, 0.8333, 0.3409], ["H", 0.6667, 0.6667, 0.3409], ["H", 0.6667, 0.1667, 0.3409], ["H", 0.8333, 0.5, 0.3409], ["H", 0.0, 0.8333, 0.3409], ["H", 1.0, 0.3333, 0.3409], ["Ga", 0.0029, 0.5013, 0.9987], ["Ga", 0.1676, 0.8292, 0.0014], ["Ga", 0.0012, 0.9996, 0.001], ["Ga", 0.174, 0.3348, 0.9999], ["Ga", 0.3345, 0.6674, 0.9992], ["Ga", 0.3329, 0.1626, 0.9997], ["Ga", 0.5064, 0.5008, 0.9994], ["Ga", 0.6647, 0.8301, 0.0004], ["Ga", 0.5, 0.0003, 0.002], ["Ga", 0.6738, 0.3328, 1.0], ["Ga", 0.8325, 0.6678, 0.0015], ["Ga", 0.8389, 0.1642, 0.0005], ["N", 0.1673, 0.6625, 0.0138], ["N", 0.3324, 0.9986, 0.0145], ["N", 0.1693, 0.1671, 0.0136], ["N", 0.3384, 0.5018, 0.0131], ["N", 0.4983, 0.8324, 0.0143], ["N", 0.5036, 0.3301, 0.0127], ["N", 0.6661, 0.6658, 0.0146], ["N", 0.834, 0.9977, 0.0143], ["N", 0.6721, 0.1666, 0.0136], ["N", 0.8366, 0.4995, 0.0135], ["N", 0.0025, 0.8339, 0.0144], ["N", 0.0046, 0.3345, 0.0127], ["Ga", 0.1669, 0.6657, 0.0553], ["Ga", 0.333, 0.0001, 0.0557], ["Ga", 0.1672, 0.1669, 0.0553], ["Ga", 0.3344, 0.5007, 0.0548], ["Ga", 0.4996, 0.8326, 0.0554], ["Ga", 0.5005, 0.3331, 0.0548], ["Ga", 0.6662, 0.6665, 0.0556], ["Ga", 0.8332, 0.9995, 0.0555], ["Ga", 0.6677, 0.167, 0.0554], ["Ga", 0.8341, 0.4999, 0.0552], ["Ga", 0.0004, 0.8335, 0.0556], ["Ga", 0.0009, 0.334, 0.0548], ["N", 0.0, 0.5, 0.0689], ["N", 0.1667, 0.8333, 0.0689], ["N", 0.0, 0.0, 0.0689], ["N", 0.1667, 0.3333, 0.0689], ["N", 0.3333, 0.6667, 0.0689], ["N", 0.3333, 0.1667, 0.0689], ["N", 0.5, 0.5, 0.0689], ["N", 0.6667, 0.8333, 0.0689], ["N", 0.5, 0.0, 0.0689], ["N", 0.6667, 0.3333, 0.0689], ["N", 0.8333, 0.6667, 0.0689], ["N", 0.8333, 0.1667, 0.0689], ["Ga", 0.0, 0.5, 0.1106], ["Ga", 0.1667, 0.8333, 0.1106], ["Ga", 0.0, 0.0, 0.1106], ["Ga", 0.1667, 0.3333, 0.1106], ["Ga", 0.3333, 0.6667, 0.1106], ["Ga", 0.3333, 0.1667, 0.1106], ["Ga", 0.5, 0.5, 0.1106], ["Ga", 0.6667, 0.8333, 0.1106], ["Ga", 0.5, 0.0, 0.1106], ["Ga", 0.6667, 0.3333, 0.1106], ["Ga", 0.8333, 0.6667, 0.1106], ["Ga", 0.8333, 0.1667, 0.1106], ["N", 0.1667, 0.6667, 0.1242], ["N", 0.3333, 1.0, 0.1242], ["N", 0.1667, 0.1667, 0.1242], ["N", 0.3333, 0.5, 0.1242], ["N", 0.5, 0.8333, 0.1242], ["N", 0.5, 0.3333, 0.1242], ["N", 0.6667, 0.6667, 0.1242], ["N", 0.8333, 1.0, 0.1242], ["N", 0.6667, 0.1667, 0.1242], ["N", 0.8333, 0.5, 0.1242], ["N", 0.0, 0.8333, 0.1242], ["N", 1.0, 0.3333, 0.1242], ["Ga", 0.1667, 0.6667, 0.1659], ["Ga", 0.3333, 1.0, 0.1659], ["Ga", 0.1667, 0.1667, 0.1659], ["Ga", 0.3333, 0.5, 0.1659], ["Ga", 0.5, 0.8333, 0.1659], ["Ga", 0.5, 0.3333, 0.1659], ["Ga", 0.6667, 0.6667, 0.1659], ["Ga", 0.8333, 1.0, 0.1659], ["Ga", 0.6667, 0.1667, 0.1659], ["Ga", 0.8333, 0.5, 0.1659], ["Ga", 0.0, 0.8333, 0.1659], ["Ga", 1.0, 0.3333, 0.1659], ["N", 0.0, 0.5, 0.1795], ["N", 0.1667, 0.8333, 0.1795], ["N", 0.0, 0.0, 0.1795], ["N", 0.1667, 0.3333, 0.1795], ["N", 0.3333, 0.6667, 0.1795], ["N", 0.3333, 0.1667, 0.1795], ["N", 0.5, 0.5, 0.1795], ["N", 0.6667, 0.8333, 0.1795], ["N", 0.5, 0.0, 0.1795], ["N", 0.6667, 0.3333, 0.1795], ["N", 0.8333, 0.6667, 0.1795], ["N", 0.8333, 0.1667, 0.1795], ["Ga", 0.0, 0.5, 0.2212], ["Ga", 0.1667, 0.8333, 0.2212], ["Ga", 0.0, 0.0, 0.2212], ["Ga", 0.1667, 0.3333, 0.2212], ["Ga", 0.3333, 0.6667, 0.2212], ["Ga", 0.3333, 0.1667, 0.2212], ["Ga", 0.5, 0.5, 0.2212], ["Ga", 0.6667, 0.8333, 0.2212], ["Ga", 0.5, 0.0, 0.2212], ["Ga", 0.6667, 0.3333, 0.2212], ["Ga", 0.8333, 0.6667, 0.2212], ["Ga", 0.8333, 0.1667, 0.2212], ["N", 0.1667, 0.6667, 0.2348], ["N", 0.3333, 1.0, 0.2348], ["N", 0.1667, 0.1667, 0.2348], ["N", 0.3333, 0.5, 0.2348], ["N", 0.5, 0.8333, 0.2348], ["N", 0.5, 0.3333, 0.2348], ["N", 0.6667, 0.6667, 0.2348], ["N", 0.8333, 1.0, 0.2348], ["N", 0.6667, 0.1667, 0.2348], ["N", 0.8333, 0.5, 0.2348], ["N", 0.0, 0.8333, 0.2348], ["N", 1.0, 0.3333, 0.2348], ["H", 0.3333, 1.0, 0.2566], ["H", 0.1667, 0.1667, 0.2566], ["H", 0.3333, 0.5, 0.2566], ["H", 0.5, 0.8333, 0.2566], ["H", 0.6667, 0.6667, 0.2566], ["H", 0.6667, 0.1667, 0.2566], ["H", 0.8333, 0.5, 0.2566], ["H", 0.0, 0.8333, 0.2566], ["H", 1.0, 0.3333, 0.2566], ["O", 0.3264, 0.6723, 0.6379], ["Mg", 0.0043, 0.838, 0.6587], ["O", 0.3768, 0.8723, 0.9143], ["O", 0.1667, 0.8214, 0.9624], ["O", 0.3587, 0.1825, 0.6381], ["Mg", 0.1184, 0.7969, 0.7812], ["Mg", 0.8302, 0.5621, 0.7664], ["Mg", 0.5074, 0.1685, 0.7808], ["O", 0.3392, 0.8684, 0.6922], ["O", 0.1625, 0.8248, 0.6371], ["O", 0.9452, 0.1622, 0.6868], ["O", 0.1559, 0.9514, 0.9161], ["La", 0.9501, 0.5914, 0.845], ["Mg", 0.3223, 0.9824, 0.9423], ["O", 0.9853, 0.4803, 0.6365], ["O", 0.685, 0.3309, 0.9588], ["O", 0.1624, 0.7098, 0.8135], ["La", 0.1448, 0.6564, 0.7192], ["O", 0.051, 0.3098, 0.9057], ["O", 0.1775, 0.3244, 0.6391], ["O", 0.0652, 0.9388, 0.795], ["O", 0.3083, 0.9923, 0.8479], ["Mg", 0.8365, 0.5149, 0.6536], ["O", 0.6706, 0.492, 0.6795], ["Mg", 0.6693, 0.1765, 0.6514], ["O", 0.3347, 0.5186, 0.8218], ["O", 0.4973, 0.0117, 0.9629], ["O", 0.9353, 0.6623, 0.9107], ["Mg", 0.9914, 0.1811, 0.8178], ["O", 0.4201, 0.382, 0.8551], ["Mg", 0.1761, 0.1475, 0.6531], ["Mg", 0.5231, 0.9349, 0.8865], ["La", 0.1256, 0.3143, 0.719], ["O", 0.6465, 0.1731, 0.6929], ["La", 0.1818, 0.5265, 0.7897], ["O", 0.0088, 0.9995, 0.6356], ["O", 0.0142, 0.5869, 0.7629], ["La", 0.6073, 0.3467, 0.7204], ["Mg", 0.0442, 0.0725, 0.7709], ["O", 0.9855, 0.3615, 0.8204], ["Mg", 0.2829, 0.8041, 0.8461], ["O", 0.2718, 0.5589, 0.7436], ["La", 0.8302, 0.8435, 0.8163], ["Mg", 0.443, 0.972, 0.7274], ["Mg", 0.013, 0.3347, 0.9461], ["O", 0.1576, 0.2725, 0.786], ["La", 0.1554, 0.1516, 0.9268], ["O", 0.4086, 0.2542, 0.7989], ["O", 0.9201, 0.9797, 0.9059], ["Mg", 0.2839, 0.305, 0.8201], ["Mg", 0.3579, 0.5144, 0.9458], ["O", 0.6988, 0.4354, 0.8516], ["Mg", 0.858, 0.9943, 0.6584], ["O", 0.4838, 0.6374, 0.6864], ["Mg", 0.3287, 0.5136, 0.6571], ["Mg", 0.6703, 0.6715, 0.656], ["O", 0.8489, 0.1656, 0.9603], ["Mg", 0.3166, 0.987, 0.6582], ["Mg", 0.8145, 0.9731, 0.9423], ["O", 0.3331, 0.1557, 0.9597], ["O", 0.6347, 0.1154, 0.8662], ["O", 0.8107, 0.033, 0.8375], ["La", 0.5995, 0.4806, 0.814], ["Mg", 0.8235, 0.6675, 0.7011], ["O", 0.125, 0.1702, 0.844], ["O", 0.4951, 0.5111, 0.6362], ["Mg", 0.3206, 0.25, 0.761], ["La", 0.8525, 0.1246, 0.8821], ["O", 0.9944, 0.9954, 0.9615], ["La", 0.5166, 0.6307, 0.7344], ["O", 0.8264, 0.8206, 0.6814], ["O", 0.1826, 0.3428, 0.96], ["O", 0.9825, 0.8205, 0.8518], ["O", 0.2291, 0.8634, 0.7454], ["Mg", 0.0062, 0.322, 0.6558], ["Mg", 0.5289, 0.3647, 0.6491], ["O", 0.338, 0.6702, 0.9593], ["O", 0.4959, 0.0102, 0.6379], ["Mg", 0.8402, 0.5216, 0.9443], ["O", 0.6798, 0.3412, 0.6348], ["La", 0.8363, 0.2745, 0.7801], ["O", 0.9156, 0.2832, 0.7368], ["O", 0.8355, 0.6313, 0.8044], ["O", 0.6532, 0.8365, 0.9622], ["O", 0.8371, 0.6711, 0.9632], ["Mg", 0.9886, 0.8515, 0.8918], ["La", 0.5856, 0.5377, 0.8881], ["Mg", 0.1439, 0.995, 0.8349], ["O", 0.8357, 0.6729, 0.635], ["O", 0.162, 0.628, 0.8711], ["O", 0.6405, 0.6699, 0.8452], ["O", 0.3841, 0.5383, 0.9043], ["La", 0.1644, 0.6775, 0.9215], ["O", 0.8672, 0.0548, 0.7819], ["La", 0.5121, 0.8461, 0.6696], ["O", 0.6097, 0.0728, 0.7923], ["Mg", 0.5003, 0.7024, 0.8264], ["Mg", 0.5081, 0.3217, 0.9481], ["O", 0.6133, 0.9496, 0.7309], ["Mg", 0.6737, 0.1478, 0.9462], ["Mg", 0.6233, 0.0147, 0.8312], ["O", 0.8293, 0.1596, 0.6374], ["O", 0.1537, 0.486, 0.6826], ["O", 0.4254, 0.3986, 0.7338], ["Mg", 0.6638, 0.9448, 0.771], ["O", 0.5014, 0.4834, 0.9604], ["O", 0.4276, 0.136, 0.7417], ["Mg", 0.1435, 0.6468, 0.6534], ["O", 0.6763, 0.8435, 0.6372], ["O", 0.1552, 0.129, 0.7378], ["La", 0.4803, 0.2016, 0.8649], ["O", 0.6722, 0.0077, 0.9169], ["Mg", 0.0031, 0.8277, 0.9479], ["La", 0.2233, 0.4472, 0.8694], ["Mg", 0.5015, 0.8508, 0.9446], ["O", 0.9833, 0.6541, 0.6839], ["O", 0.4754, 0.8367, 0.8484], ["O", 0.6834, 0.3585, 0.7721], ["O", 0.7326, 0.5987, 0.7371], ["O", 0.5995, 0.7617, 0.789], ["O", 0.5077, 0.3145, 0.9075], ["Mg", 0.2213, 0.0135, 0.7213], ["O", 0.1816, 0.0164, 0.6813], ["Mg", 0.7805, 0.1301, 0.7115], ["O", 0.9978, 0.4955, 0.9579]]}, "structure_after_r2scan": {"lattice_angstrom": [[9.567, 5.524, 0.0], [-9.567, 5.524, 0.0], [0.0, 0.0, 46.964]], "sites_fractional": [["Ga", 0.9959, 0.4967, 0.597], ["Ga", 0.1623, 0.8318, 0.5977], ["Ga", 0.9988, 0.999, 0.5965], ["Ga", 0.1679, 0.3323, 0.5986], ["Ga", 0.3316, 0.6695, 0.598], ["Ga", 0.3378, 0.1694, 0.5976], ["Ga", 0.4977, 0.5057, 0.5964], ["Ga", 0.6668, 0.8366, 0.5979], ["Ga", 0.4964, 1.0, 0.5981], ["Ga", 0.6697, 0.3365, 0.595], ["Ga", 0.8324, 0.6694, 0.5962], ["Ga", 0.8314, 0.1645, 0.5976], ["N", 0.1638, 0.6656, 0.584], ["N", 0.3309, 0.9999, 0.5842], ["N", 0.1694, 0.1678, 0.5843], ["N", 0.3291, 0.5013, 0.584], ["N", 0.4987, 0.835, 0.5843], ["N", 0.501, 0.3376, 0.5837], ["N", 0.6651, 0.67, 0.5833], ["N", 0.833, 0.0007, 0.5834], ["N", 0.6647, 0.1655, 0.5837], ["N", 0.8346, 0.5028, 0.5826], ["N", 0.9998, 0.8345, 0.5829], ["N", 0.0005, 0.3312, 0.5844], ["Ga", 0.1664, 0.6666, 0.5425], ["Ga", 0.333, 0.9999, 0.5425], ["Ga", 0.1672, 0.1671, 0.5425], ["Ga", 0.3322, 0.5001, 0.5424], ["Ga", 0.4999, 0.8336, 0.5426], ["Ga", 0.4998, 0.3339, 0.5421], ["Ga", 0.6666, 0.6675, 0.5421], ["Ga", 0.8331, 1.0, 0.5422], ["Ga", 0.6663, 0.1658, 0.5422], ["Ga", 0.834, 0.5009, 0.5416], ["Ga", 0.0003, 0.8336, 0.5419], ["Ga", 0.0003, 0.3329, 0.5426], ["N", 0.0, 0.5, 0.5285], ["N", 0.1667, 0.8333, 0.5285], ["N", 0.0, 0.0, 0.5285], ["N", 0.1667, 0.3333, 0.5285], ["N", 0.3333, 0.6667, 0.5285], ["N", 0.3333, 0.1667, 0.5285], ["N", 0.5, 0.5, 0.5285], ["N", 0.6667, 0.8333, 0.5285], ["N", 0.5, 0.0, 0.5285], ["N", 0.6667, 0.3333, 0.5285], ["N", 0.8333, 0.6667, 0.5285], ["N", 0.8333, 0.1667, 0.5285], ["Ga", 0.0, 0.5, 0.4868], ["Ga", 0.1667, 0.8333, 0.4868], ["Ga", 0.0, 0.0, 0.4868], ["Ga", 0.1667, 0.3333, 0.4868], ["Ga", 0.3333, 0.6667, 0.4868], ["Ga", 0.3333, 0.1667, 0.4868], ["Ga", 0.5, 0.5, 0.4868], ["Ga", 0.6667, 0.8333, 0.4868], ["Ga", 0.5, 0.0, 0.4868], ["Ga", 0.6667, 0.3333, 0.4868], ["Ga", 0.8333, 0.6667, 0.4868], ["Ga", 0.8333, 0.1667, 0.4868], ["N", 0.1667, 0.6667, 0.4732], ["N", 0.3333, 1.0, 0.4732], ["N", 0.1667, 0.1667, 0.4732], ["N", 0.3333, 0.5, 0.4732], ["N", 0.5, 0.8333, 0.4732], ["N", 0.5, 0.3333, 0.4732], ["N", 0.6667, 0.6667, 0.4732], ["N", 0.8333, 1.0, 0.4732], ["N", 0.6667, 0.1667, 0.4732], ["N", 0.8333, 0.5, 0.4732], ["N", 0.0, 0.8333, 0.4732], ["N", 1.0, 0.3333, 0.4732], ["Ga", 0.1667, 0.6667, 0.4315], ["Ga", 0.3333, 1.0, 0.4315], ["Ga", 0.1667, 0.1667, 0.4315], ["Ga", 0.3333, 0.5, 0.4315], ["Ga", 0.5, 0.8333, 0.4315], ["Ga", 0.5, 0.3333, 0.4315], ["Ga", 0.6667, 0.6667, 0.4315], ["Ga", 0.8333, 1.0, 0.4315], ["Ga", 0.6667, 0.1667, 0.4315], ["Ga", 0.8333, 0.5, 0.4315], ["Ga", 0.0, 0.8333, 0.4315], ["Ga", 1.0, 0.3333, 0.4315], ["N", 0.0, 0.5, 0.4179], ["N", 0.1667, 0.8333, 0.4179], ["N", 0.0, 0.0, 0.4179], ["N", 0.1667, 0.3333, 0.4179], ["N", 0.3333, 0.6667, 0.4179], ["N", 0.3333, 0.1667, 0.4179], ["N", 0.5, 0.5, 0.4179], ["N", 0.6667, 0.8333, 0.4179], ["N", 0.5, 0.0, 0.4179], ["N", 0.6667, 0.3333, 0.4179], ["N", 0.8333, 0.6667, 0.4179], ["N", 0.8333, 0.1667, 0.4179], ["Ga", 0.0, 0.5, 0.3762], ["Ga", 0.1667, 0.8333, 0.3762], ["Ga", 0.0, 0.0, 0.3762], ["Ga", 0.1667, 0.3333, 0.3762], ["Ga", 0.3333, 0.6667, 0.3762], ["Ga", 0.3333, 0.1667, 0.3762], ["Ga", 0.5, 0.5, 0.3762], ["Ga", 0.6667, 0.8333, 0.3762], ["Ga", 0.5, 0.0, 0.3762], ["Ga", 0.6667, 0.3333, 0.3762], ["Ga", 0.8333, 0.6667, 0.3762], ["Ga", 0.8333, 0.1667, 0.3762], ["N", 0.1667, 0.6667, 0.3626], ["N", 0.3333, 1.0, 0.3626], ["N", 0.1667, 0.1667, 0.3626], ["N", 0.3333, 0.5, 0.3626], ["N", 0.5, 0.8333, 0.3626], ["N", 0.5, 0.3333, 0.3626], ["N", 0.6667, 0.6667, 0.3626], ["N", 0.8333, 1.0, 0.3626], ["N", 0.6667, 0.1667, 0.3626], ["N", 0.8333, 0.5, 0.3626], ["N", 0.0, 0.8333, 0.3626], ["N", 1.0, 0.3333, 0.3626], ["H", 0.3333, 1.0, 0.3409], ["H", 0.1667, 0.1667, 0.3409], ["H", 0.3333, 0.5, 0.3409], ["H", 0.5, 0.8333, 0.3409], ["H", 0.6667, 0.6667, 0.3409], ["H", 0.6667, 0.1667, 0.3409], ["H", 0.8333, 0.5, 0.3409], ["H", 0.0, 0.8333, 0.3409], ["H", 1.0, 0.3333, 0.3409], ["Ga", 0.0006, 0.5013, 0.9985], ["Ga", 0.1656, 0.829, 0.0014], ["Ga", 0.999, 0.9999, 0.001], ["Ga", 0.1711, 0.3342, 0.9999], ["Ga", 0.3322, 0.6676, 0.9992], ["Ga", 0.3296, 0.1613, 0.0001], ["Ga", 0.5037, 0.5008, 0.9993], ["Ga", 0.6623, 0.8293, 0.0], ["Ga", 0.4978, 0.0001, 0.0019], ["Ga", 0.6714, 0.3328, 0.9996], ["Ga", 0.831, 0.6679, 0.0015], ["Ga", 0.836, 0.1637, 0.0005], ["N", 0.165, 0.6622, 0.0138], ["N", 0.3308, 0.998, 0.0147], ["N", 0.1671, 0.1672, 0.0137], ["N", 0.3361, 0.5015, 0.0131], ["N", 0.4969, 0.8326, 0.0142], ["N", 0.5015, 0.33, 0.0125], ["N", 0.6643, 0.6654, 0.0145], ["N", 0.8316, 0.9973, 0.0141], ["N", 0.6699, 0.167, 0.0135], ["N", 0.8345, 0.499, 0.0134], ["N", 0.0009, 0.8344, 0.0145], ["N", 0.0022, 0.3343, 0.0126], ["Ga", 0.1665, 0.6656, 0.0552], ["Ga", 0.3328, 0.9999, 0.0557], ["Ga", 0.1668, 0.167, 0.0553], ["Ga", 0.334, 0.5007, 0.0548], ["Ga", 0.4994, 0.8327, 0.0553], ["Ga", 0.5004, 0.3331, 0.0547], ["Ga", 0.666, 0.6665, 0.0555], ["Ga", 0.8327, 0.9993, 0.0554], ["Ga", 0.6673, 0.1671, 0.0553], ["Ga", 0.8338, 0.4998, 0.0551], ["Ga", 0.0002, 0.8337, 0.0556], ["Ga", 0.0006, 0.3341, 0.0547], ["N", 0.0, 0.5, 0.0689], ["N", 0.1667, 0.8333, 0.0689], ["N", 0.0, 0.0, 0.0689], ["N", 0.1667, 0.3333, 0.0689], ["N", 0.3333, 0.6667, 0.0689], ["N", 0.3333, 0.1667, 0.0689], ["N", 0.5, 0.5, 0.0689], ["N", 0.6667, 0.8333, 0.0689], ["N", 0.5, 0.0, 0.0689], ["N", 0.6667, 0.3333, 0.0689], ["N", 0.8333, 0.6667, 0.0689], ["N", 0.8333, 0.1667, 0.0689], ["Ga", 0.0, 0.5, 0.1106], ["Ga", 0.1667, 0.8333, 0.1106], ["Ga", 0.0, 0.0, 0.1106], ["Ga", 0.1667, 0.3333, 0.1106], ["Ga", 0.3333, 0.6667, 0.1106], ["Ga", 0.3333, 0.1667, 0.1106], ["Ga", 0.5, 0.5, 0.1106], ["Ga", 0.6667, 0.8333, 0.1106], ["Ga", 0.5, 0.0, 0.1106], ["Ga", 0.6667, 0.3333, 0.1106], ["Ga", 0.8333, 0.6667, 0.1106], ["Ga", 0.8333, 0.1667, 0.1106], ["N", 0.1667, 0.6667, 0.1242], ["N", 0.3333, 1.0, 0.1242], ["N", 0.1667, 0.1667, 0.1242], ["N", 0.3333, 0.5, 0.1242], ["N", 0.5, 0.8333, 0.1242], ["N", 0.5, 0.3333, 0.1242], ["N", 0.6667, 0.6667, 0.1242], ["N", 0.8333, 1.0, 0.1242], ["N", 0.6667, 0.1667, 0.1242], ["N", 0.8333, 0.5, 0.1242], ["N", 0.0, 0.8333, 0.1242], ["N", 1.0, 0.3333, 0.1242], ["Ga", 0.1667, 0.6667, 0.1659], ["Ga", 0.3333, 1.0, 0.1659], ["Ga", 0.1667, 0.1667, 0.1659], ["Ga", 0.3333, 0.5, 0.1659], ["Ga", 0.5, 0.8333, 0.1659], ["Ga", 0.5, 0.3333, 0.1659], ["Ga", 0.6667, 0.6667, 0.1659], ["Ga", 0.8333, 1.0, 0.1659], ["Ga", 0.6667, 0.1667, 0.1659], ["Ga", 0.8333, 0.5, 0.1659], ["Ga", 0.0, 0.8333, 0.1659], ["Ga", 1.0, 0.3333, 0.1659], ["N", 0.0, 0.5, 0.1795], ["N", 0.1667, 0.8333, 0.1795], ["N", 0.0, 0.0, 0.1795], ["N", 0.1667, 0.3333, 0.1795], ["N", 0.3333, 0.6667, 0.1795], ["N", 0.3333, 0.1667, 0.1795], ["N", 0.5, 0.5, 0.1795], ["N", 0.6667, 0.8333, 0.1795], ["N", 0.5, 0.0, 0.1795], ["N", 0.6667, 0.3333, 0.1795], ["N", 0.8333, 0.6667, 0.1795], ["N", 0.8333, 0.1667, 0.1795], ["Ga", 0.0, 0.5, 0.2212], ["Ga", 0.1667, 0.8333, 0.2212], ["Ga", 0.0, 0.0, 0.2212], ["Ga", 0.1667, 0.3333, 0.2212], ["Ga", 0.3333, 0.6667, 0.2212], ["Ga", 0.3333, 0.1667, 0.2212], ["Ga", 0.5, 0.5, 0.2212], ["Ga", 0.6667, 0.8333, 0.2212], ["Ga", 0.5, 0.0, 0.2212], ["Ga", 0.6667, 0.3333, 0.2212], ["Ga", 0.8333, 0.6667, 0.2212], ["Ga", 0.8333, 0.1667, 0.2212], ["N", 0.1667, 0.6667, 0.2348], ["N", 0.3333, 1.0, 0.2348], ["N", 0.1667, 0.1667, 0.2348], ["N", 0.3333, 0.5, 0.2348], ["N", 0.5, 0.8333, 0.2348], ["N", 0.5, 0.3333, 0.2348], ["N", 0.6667, 0.6667, 0.2348], ["N", 0.8333, 1.0, 0.2348], ["N", 0.6667, 0.1667, 0.2348], ["N", 0.8333, 0.5, 0.2348], ["N", 0.0, 0.8333, 0.2348], ["N", 1.0, 0.3333, 0.2348], ["H", 0.3333, 1.0, 0.2566], ["H", 0.1667, 0.1667, 0.2566], ["H", 0.3333, 0.5, 0.2566], ["H", 0.5, 0.8333, 0.2566], ["H", 0.6667, 0.6667, 0.2566], ["H", 0.6667, 0.1667, 0.2566], ["H", 0.8333, 0.5, 0.2566], ["H", 0.0, 0.8333, 0.2566], ["H", 1.0, 0.3333, 0.2566], ["O", 0.3234, 0.672, 0.6375], ["Mg", 0.9966, 0.836, 0.6589], ["O", 0.3693, 0.8708, 0.9144], ["O", 0.1627, 0.8214, 0.9625], ["O", 0.355, 0.1823, 0.6377], ["Mg", 0.0999, 0.7919, 0.7807], ["Mg", 0.8091, 0.5565, 0.7665], ["Mg", 0.4855, 0.161, 0.7799], ["O", 0.3247, 0.8584, 0.6913], ["O", 0.1557, 0.8231, 0.637], ["O", 0.9327, 0.1631, 0.6869], ["O", 0.1491, 0.9492, 0.9161], ["La", 0.93, 0.5873, 0.8454], ["Mg", 0.3173, 0.9811, 0.9423], ["O", 0.9825, 0.4837, 0.6365], ["O", 0.6785, 0.33, 0.958], ["O", 0.1432, 0.7061, 0.8133], ["La", 0.1267, 0.6498, 0.7191], ["O", 0.0363, 0.3069, 0.9053], ["O", 0.1722, 0.3239, 0.6392], ["O", 0.0433, 0.9321, 0.7943], ["O", 0.2867, 0.9877, 0.8478], ["Mg", 0.8313, 0.5159, 0.654], ["O", 0.6607, 0.4916, 0.6794], ["Mg", 0.6642, 0.178, 0.6511], ["O", 0.3137, 0.5114, 0.8211], ["O", 0.4936, 0.0109, 0.9628], ["O", 0.9281, 0.6578, 0.9099], ["Mg", 0.9702, 0.1743, 0.817], ["O", 0.3979, 0.373, 0.8548], ["Mg", 0.1729, 0.1475, 0.6526], ["Mg", 0.5119, 0.93, 0.8861], ["La", 0.1141, 0.3124, 0.719], ["O", 0.6385, 0.181, 0.6922], ["La", 0.1576, 0.52, 0.7898], ["O", 0.0037, 0.9999, 0.6356], ["O", 0.9945, 0.5861, 0.7625], ["La", 0.5862, 0.3425, 0.7197], ["Mg", 0.0198, 0.0643, 0.7699], ["O", 0.9638, 0.3549, 0.8206], ["Mg", 0.2649, 0.8005, 0.8457], ["O", 0.2525, 0.5528, 0.7442], ["La", 0.8087, 0.8345, 0.8159], ["Mg", 0.4212, 0.9625, 0.7274], ["Mg", 0.0053, 0.3317, 0.9458], ["O", 0.1347, 0.2639, 0.7855], ["La", 0.153, 0.1519, 0.9265], ["O", 0.3858, 0.2454, 0.7984], ["O", 0.9139, 0.9781, 0.9063], ["Mg", 0.2611, 0.2972, 0.8196], ["Mg", 0.3501, 0.5131, 0.9458], ["O", 0.6778, 0.4299, 0.8528], ["Mg", 0.8535, 0.9955, 0.6587], ["O", 0.4777, 0.6381, 0.6864], ["Mg", 0.3246, 0.5139, 0.6572], ["Mg", 0.6644, 0.6715, 0.6558], ["O", 0.8421, 0.1634, 0.9603], ["Mg", 0.3105, 0.9842, 0.658], ["Mg", 0.81, 0.9733, 0.9423], ["O", 0.3261, 0.1522, 0.9603], ["O", 0.6184, 0.1114, 0.8663], ["O", 0.7901, 0.0251, 0.8372], ["La", 0.5769, 0.4705, 0.8143], ["Mg", 0.8095, 0.6662, 0.7017], ["O", 0.1019, 0.1642, 0.8438], ["O", 0.4904, 0.5113, 0.6358], ["Mg", 0.298, 0.2416, 0.7607], ["La", 0.8427, 0.1165, 0.8814], ["O", 0.9908, 0.9969, 0.9616], ["La", 0.4993, 0.6251, 0.7351], ["O", 0.8208, 0.8216, 0.6813], ["O", 0.1759, 0.3408, 0.9599], ["O", 0.9627, 0.8164, 0.8518], ["O", 0.2135, 0.8595, 0.745], ["Mg", 0.0002, 0.3234, 0.6557], ["Mg", 0.5242, 0.3649, 0.6486], ["O", 0.3336, 0.67, 0.9595], ["O", 0.4911, 0.0099, 0.6378], ["Mg", 0.8358, 0.5223, 0.9438], ["O", 0.6764, 0.3433, 0.6344], ["La", 0.8144, 0.267, 0.78], ["O", 0.9028, 0.2851, 0.7371], ["O", 0.8127, 0.622, 0.8048], ["O", 0.6487, 0.8341, 0.9618], ["O", 0.8373, 0.6722, 0.9633], ["Mg", 0.9785, 0.848, 0.8919], ["La", 0.5626, 0.5292, 0.8874], ["Mg", 0.1227, 0.9895, 0.8343], ["O", 0.8299, 0.6723, 0.6348], ["O", 0.1465, 0.624, 0.871], ["O", 0.6168, 0.6633, 0.845], ["O", 0.3646, 0.5363, 0.9042], ["La", 0.1573, 0.6756, 0.9209], ["O", 0.8439, 0.047, 0.7816], ["La", 0.508, 0.8469, 0.6703], ["O", 0.5873, 0.0657, 0.792], ["Mg", 0.4787, 0.6967, 0.8255], ["Mg", 0.4989, 0.319, 0.9482], ["O", 0.5962, 0.948, 0.73], ["Mg", 0.6683, 0.1461, 0.9457], ["Mg", 0.6053, 0.0114, 0.831], ["O", 0.8248, 0.1613, 0.637], ["O", 0.147, 0.4872, 0.6824], ["O", 0.401, 0.3904, 0.7332], ["Mg", 0.6425, 0.9385, 0.7703], ["O", 0.4947, 0.4824, 0.9603], ["O", 0.408, 0.1301, 0.7408], ["Mg", 0.1437, 0.6482, 0.6536], ["O", 0.6707, 0.8437, 0.6372], ["O", 0.1332, 0.1201, 0.7372], ["La", 0.461, 0.193, 0.8653], ["O", 0.6631, 0.002, 0.9166], ["Mg", 0.001, 0.8311, 0.9482], ["La", 0.2044, 0.4421, 0.8687], ["Mg", 0.4962, 0.8492, 0.9443], ["O", 0.9704, 0.6535, 0.6846], ["O", 0.4573, 0.8329, 0.8477], ["O", 0.6618, 0.3518, 0.7714], ["O", 0.7117, 0.5954, 0.7373], ["O", 0.5778, 0.7532, 0.7878], ["O", 0.4712, 0.3011, 0.9079], ["Mg", 0.204, 0.009, 0.721], ["O", 0.1771, 0.0169, 0.6807], ["Mg", 0.7683, 0.1342, 0.7113], ["O", 0.9919, 0.4935, 0.9578]]}, "definitions": "The barrier for holes is the channel's valence edge less the insulator's, and that for electrons is the insulator's conduction edge less the channel's. By our own rule, the glass's valence edge passes over one filled level for every 20 anions, which in oxides usually puts it 0.2 to 0.7 eV under the highest, and with nitrogen can put it further. Its conduction edge passes over up to as many empty levels that are spread over fewer than ten atoms.", "run_times": ["r²SCAN and HSE06 on the channel's crystal (4 atoms): 11 s on 16 vCPUs (Intel Xeon).", "melt, quench and vibrations of the glass with PET-MAD, 6 runs (114 atoms): 1,351 to 1,488 s each on 4 vCPUs (Intel Xeon).", "r²SCAN relaxation of the glass in the DFT code, 6 runs (114 atoms): 117 to 315 s each on 16 vCPUs (AMD EPYC, Intel Xeon).", "levels of the glass in the DFT code, once with HSE06 and twice with dielectric-dependent PBE0, 6 runs (114 atoms): 293 to 577 s each on 16 vCPUs (AMD EPYC, Intel Xeon).", "melt and quench of the insulator on the channel with PET-MAD, 10 runs (293 atoms): 881 to 1,518 s each on 16 vCPUs (AMD EPYC, Intel Xeon).", "r²SCAN relaxation of the stack in the DFT code, 10 runs (383 atoms): 364 to 994 s each on 16 vCPUs (AMD EPYC, Intel Xeon)."]}